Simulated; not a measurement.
{"series": "SiH3Cl* → SiH2Cl* + H* on CoSi(100)", "what_changes": "the layer that covers the face", "about": "These values are gathered from the members' own records, and the series may have further members that aren't given here. A pair of members is compared in the methods that have both. The methods disagree on it if two put it in opposite orders, each by more than any stated margin, and it's otherwise too close to tell if one is within that margin. Signs are counted likewise. A percentage is null where the mean size is within the margin. Agreement between methods doesn't show that they're right.", "quantities": [{"quantity": "the top above the free molecule, in eV", "methods_and_checks": ["Plane-wave PAW DFT. rev-vdW-DF2 made the structures and vibrations, from starts that learned potentials proposed, and r²SCAN+rVV10, optB88-vdW and RPBE are single points on those structures. optB88-vdW is close kin to rev-vdW-DF2, so their agreement shows little. RPBE has no dispersion, so it binds large fragments too weakly, to the slab and to each other. A star marks what is adsorbed. Energies are electronic, with no zero-point energy unless they say so. PET-MAD ran with D3 dispersion. A covered cell keeps its whole layer, and no barrier to getting through that is counted. Against 15 barriers of small molecules on Ru, Rh, Ir and NiAl, derived from measurements (three are those of functionals that match molecular beams, one of them RPBE), the mean absolute error was 0.41 eV (46% of the mean size) in rev-vdW-DF2, 0.50 (55%) in r²SCAN+rVV10, 0.35 (39%) in optB88-vdW and 0.16 (18%) in RPBE. On average rev-vdW-DF2 put the 7 from the gas 0.56 eV (77%) too low, the 5 splittings on the surface 0.29 eV (31%) too low and the 3 recombinations 0.28 eV (22%) too high. In rev-vdW-DF2, 29 differences between them of over 0.2 eV (0.87 on average) were 58% off, and 86% had the right sign. So rev-vdW-DF2 missed our pass mark (0.2 eV and 25%, with differences under 50% off and 85% right in sign). RPBE met it. Trends between faces are barely tested. No measured case had a halogen, a precursor or a large ligand, or was on Mo or a silicide. That check is of clean faces. Among spectators only two values were checked, water's binding among O on Ru and CO's barrier to burning among O on Rh (with 0.44 of a layer, against the measured 0.5), and the mean absolute error was 0.18 eV (20% of the mean size) in rev-vdW-DF2, 0.33 (37%) in r²SCAN+rVV10, 0.18 (21%) in optB88-vdW and 0.27 (30%) in RPBE. These are too few for a pass."], "members": [{"member": "none", "rev-vdW-DF2": -1.22, "r²SCAN+rVV10": -1.4, "optB88-vdW": -1.12, "RPBE": -0.39}, {"member": "iPr-dad*, 1 in the cell, or 0.6 a nm² (iPr-dad is 1,4-diisopropyl-1,4-diazabutadiene, C8H16N2)", "note": "Its own record lists doubts.", "rev-vdW-DF2": -1.41, "r²SCAN+rVV10": -1.59, "optB88-vdW": -1.32, "RPBE": -0.42}, {"member": "iPr-amd*, 2 in the cell, or 1.3 a nm² (iPr-amd is N,N'-diisopropylacetamidinate, C8H17N2)", "note": "Its own record lists doubts.", "rev-vdW-DF2": -1.38, "r²SCAN+rVV10": -1.58, "optB88-vdW": -1.32, "RPBE": -0.07}, {"member": "(Cp)*, 3 in the cell, or 1.9 a nm² (Cp is cyclopentadienyl, C5H5)", "note": "Its own record lists doubts.", "rev-vdW-DF2": -1.22, "r²SCAN+rVV10": -1.37, "optB88-vdW": -1.15, "RPBE": -0.32}, {"member": "(EtCp)*, 3 in the cell, or 1.9 a nm² (EtCp is ethylcyclopentadienyl, C7H9)", "note": "Its own record lists doubts.", "rev-vdW-DF2": -1.17, "r²SCAN+rVV10": -1.29, "optB88-vdW": -1.14, "RPBE": -0.25}, {"member": "acac*, 4 in the cell, or 2.6 a nm² (acac is acetylacetonate, C5H7O2)", "note": "Its own record lists doubts.", "rev-vdW-DF2": -0.09, "r²SCAN+rVV10": -0.32, "optB88-vdW": -0.1, "RPBE": 0.92}, {"member": "Me-amd*, 5 in the cell, or 3.2 a nm² (Me-amd is N,N'-dimethylacetamidinate, C4H9N2)", "note": "Its own record lists doubts. ", "rev-vdW-DF2": -0.34, "r²SCAN+rVV10": -0.53, "optB88-vdW": -0.45, "RPBE": 1.06}, {"member": "CH2CHCH2*, 4 in the cell, or 3.4 a nm²", "note": "Its own record lists doubts. ", "rev-vdW-DF2": -0.78, "r²SCAN+rVV10": -1.0, "optB88-vdW": -0.68, "RPBE": 0.7}, {"member": "CO*, 4 in the cell, or 3.4 a nm²", "note": "Its own record lists doubts.", "rev-vdW-DF2": -1.35, "r²SCAN+rVV10": -1.53, "optB88-vdW": -1.26, "RPBE": -0.44}, {"member": "PF3*, 5 in the cell, or 4.3 a nm²", "note": "Its own record lists doubts.", "rev-vdW-DF2": -0.98, "r²SCAN+rVV10": -1.23, "optB88-vdW": -0.95, "RPBE": 0.2}, {"member": "Cl*, 10 in the cell, or 8.5 a nm²", "note": "Its own record lists doubts.", "rev-vdW-DF2": 0.58, "r²SCAN+rVV10": 0.43, "optB88-vdW": 0.82, "RPBE": 2.07}, {"member": "Si*, 16 in the cell, or 13.7 a nm²", "note": "Its own record lists doubts.", "rev-vdW-DF2": 0.18, "r²SCAN+rVV10": 0.14, "optB88-vdW": 0.22, "RPBE": 0.95}], "agreement": {"margin": 0.05, "all methods but RPBE": {"on_each_member's_sign": {"agree": 12, "disagree": 0}, "on_each_pair's_order": {"agree": 61, "disagree": 0, "too_close_to_tell": 5}}, "all methods": {"on_each_member's_sign": {"agree": 8, "disagree": 4}, "on_each_pair's_order": {"agree": 52, "disagree": 6, "too_close_to_tell": 8}}, "r²SCAN+rVV10 against rev-vdW-DF2": {"on_each_member's_sign": {"agree": 12, "disagree": 0}, "on_each_pair's_order": {"agree": 61, "disagree": 0, "too_close_to_tell": 5}, "mean_difference": -0.174, "mean_absolute_difference_as_percent_of_the_mean_size": 19.5, "mean_absolute_difference_in_changes_between_members_as_percent_of_their_mean_size": 8.0}, "optB88-vdW against rev-vdW-DF2": {"on_each_member's_sign": {"agree": 12, "disagree": 0}, "on_each_pair's_order": {"agree": 61, "disagree": 0, "too_close_to_tell": 5}, "mean_difference": 0.0608, "mean_absolute_difference_as_percent_of_the_mean_size": 9.1, "mean_absolute_difference_in_changes_between_members_as_percent_of_their_mean_size": 11.4}, "RPBE against rev-vdW-DF2": {"on_each_member's_sign": {"agree": 8, "disagree": 4}, "on_each_pair's_order": {"agree": 52, "disagree": 5, "too_close_to_tell": 9}, "mean_difference": 1.1, "mean_absolute_difference_as_percent_of_the_mean_size": 123.3, "mean_absolute_difference_in_changes_between_members_as_percent_of_their_mean_size": 39.6}}}]}